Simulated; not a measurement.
{"material": "amorphous ZrO₂", "defect": "interstitial Cu", "method": "These results are calculated by density functional theory, in the hybrid HSE06 unless a key names another functional. The film is modelled by 6 periodic cells, with no surface, which were chosen from 12 for a low energy and a wide gap. First the learned potential PET-MAD-S 1.6 quenched them from the melt at about 70 K/ps, with springs to keep hot anions from pairing. r²SCAN then aged each by keeping whichever of over 100 local disturbances lowered it, and r²SCAN+rVV10 relaxed it to zero stress. Plain r²SCAN then relaxed its atoms once more. Each site is a random hollow of a cell. The film only relaxes about the defect, and isn't melted or annealed with it, so an impurity that was there during growth may be bonded otherwise. The search can move the defect by a bond or more, and to another place at each charge. Our plane-wave PAW DFT code relaxed each charge at fixed volume and spin, first in r²SCAN (500 eV) from distorted starts and from the neighbouring charges' structures, and then in HSE06 (450 eV) from the best of those, at Γ. Spin–orbit coupling and zero-point motion are left out. Charged cells have Kumagai and Oba's correction, and vertical levels that of Gake et al., both in our own code, with the film's dielectric constants from perturbation theory in r²SCAN, at Γ in one to three of its cells.", "known_error": "In our tests, mostly on vacancies, H and main-group guests in oxides and nitrides, a site's thermodynamic level in HSE06 moved by 0.05 eV in VASP at the same structures (root mean square), by 0.2 in a cell four times as large, and by 0.2 with 60% more starts, which moved a mean of six sites by 0.1. Most hardly moved, and a few by 1 eV or more. Those starts moved HSE06's vertical levels by 0.4 eV, and formation energies in both HSE06 and r²SCAN by 0.2, apart from two sites in Si₃N₄. Where we compared them, HSE06's gaps of such cells lay from about 1.5 eV under measured ones (SiO₂ and AlN) to about 1 over (Nb₂O₅), so whether a level near an edge is in a real film's gap isn't settled.", "check_against_measurements": "In HSE06, eleven vertical levels in amorphous oxides were 0.9 eV from measured absorption, photoemission and detrapping energies (root mean square), which misses our bar of 0.6, though an absorption also has the attraction that these leave out. The error in a change was 1.2 eV, against 2.1 for predicting none. HSE06's thermodynamic levels in two silicate glasses failed against redox potentials in melts: under 80% of pairs were in order, and changes were worse than predicting none. A melt compensates each charge and these cells don't, and the errors follow the defect's charge, by about 1 eV for each unit.", "definitions": "A level is the Fermi level at which two relaxed charges are equal in energy, whatever barrier lies between them. A vertical level keeps the atoms of its first charge, and has no attraction between electron and hole. Each method's edges are its own highest filled and lowest empty levels of the same cell with nothing added. They can be tail states, and they and the film's own traps can lie on the miscoordinated atoms that a fast quench leaves. U is the level at which a charge gains an electron less that at which it loses one. It is given only at sites where every carrier is on or beside the defect, and the spin on the Cu changes in both steps with no bond between anions made or broken, so its mean needn't be the difference of the mean levels. A carrier counts as spread if under about half of it lies in a sphere of 15 atoms' volume. So small a cell can't hold a shallow, hydrogen-like state. A state with no unpaired electron is spin-restricted. Each method has its own state of each charge, which is the lowest that it found, except that one with a spread carrier has to be 0.7 eV lower to count, and one with a carrier trapped elsewhere 0.5 eV. Charges that weren't tried can be lower, as the film itself can trap further carriers. A bond is any contact within 0.45 Å of the covalent radii's sum that no third atom bridges at over 80°. Formation energies have the Fermi level at the method's own valence edge, and exchange atoms with fcc Cu. They leave out what the glass itself gained, where undoing the defect shows a gain. If the Cu held all the change, its formal valence would be the charge. An atom's spin or share is that in its Voronoi cell.", "charges_tried": ["+3", "+2", "+1", "0", "−1"], "site": "6 of 6", "place_angstrom": [8.18, 2.4, 2.97], "the_host_cells_atoms_by_number_of_bonds_in_r2scan": {"O": {"2": 3, "3": 46, "4": 23}, "Zr": {"5": 1, "6": 15, "7": 19, "8": 1}}, "structure_before_relaxing_made_from_the_r2scan_host": {"lattice_angstrom": [[10.994, 0.081, 0.074], [0.081, 10.905, 0.126], [0.074, 0.126, 11.398]], "positions_angstrom": {"O1": [4.86, 6.27, 2.72], "O2": [1.33, 9.78, 9.16], "O3": [1.56, 4.63, 2.19], "O4": [8.63, 9.08, 5.44], "O5": [1.15, 8.59, 0.86], "O6": [3.17, 3.55, 7.18], "O7": [1.29, 1.63, 1.76], "O8": [3.25, 0.79, 4.55], "O9": [8.78, 1.88, 11.35], "O10": [1.94, 6.89, 8.3], "O11": [4.23, 0.2, 7.14], "O12": [4.74, 4.0, 4.58], "O13": [1.36, 8.25, 5.72], "O14": [10.68, 7.02, 3.38], "O15": [9.12, 9.49, 0.29], "O16": [6.85, 5.17, 5.95], "O17": [9.93, 2.84, 2.06], "O18": [4.96, 5.86, 8.53], "O19": [7.55, 9.6, 9.31], "O20": [2.74, 5.62, 5.71], "O21": [7.05, 10.8, 6.62], "O22": [7.15, 7.21, 10.56], "O23": [6.08, 8.7, 4.34], "O24": [2.41, 1.27, 8.63], "O25": [8.53, 10.79, 3.04], "O26": [8.61, 3.41, 7.22], "O27": [5.68, 0.13, 3.44], "O28": [7.58, 5.42, 1.07], "O29": [0.25, 1.06, 4.26], "O30": [7.29, 3.99, 10.38], "O31": [9.87, 10.48, 9.27], "O32": [3.7, 9.11, 5.3], "O33": [3.99, 8.4, 8.26], "O34": [10.1, 6.32, 1.08], "O35": [4.88, 6.81, 5.82], "O36": [9.74, 4.17, 11.08], "O37": [2.22, 6.03, 0.09], "O38": [5.79, 3.35, 7.77], "O39": [5.4, 1.76, 5.48], "O40": [8.26, 4.4, 3.23], "O41": [3.13, 10.69, 11.05], "O42": [10.56, 3.95, 4.82], "O43": [4.65, 7.76, 10.76], "O44": [3.84, 3.52, 2.21], "O45": [0.65, 4.57, 8.17], "O46": [1.56, 3.14, 10.99], "O47": [7.77, 1.54, 8.84], "O48": [0.28, 0.12, 0.01], "O49": [0.97, 2.34, 6.91], "O50": [8.19, 2.13, 5.07], "O51": [9.76, 0.25, 6.69], "O52": [10.43, 7.45, 10.1], "O53": [6.68, 10.76, 0.66], "O54": [9.17, 5.47, 8.89], "O55": [4.88, 5.27, 11.4], "O56": [10.93, 6.08, 6.26], "O57": [7.51, 7.74, 2.2], "O58": [3.2, 4.48, 9.71], "O59": [2.13, 3.36, 4.54], "O60": [9.99, 8.19, 7.39], "O61": [2.49, 6.91, 3.2], "O62": [8.65, 6.5, 4.8], "O63": [4.62, 2.54, 10.69], "O64": [10.85, 9.64, 4.29], "O65": [10.77, 2.22, 9.39], "O66": [2.59, 9.57, 2.97], "O67": [6.43, 2.47, 2.07], "O68": [5.2, 10.3, 9.78], "O69": [3.85, 0.82, 1.68], "O70": [1.78, 10.8, 6.7], "O71": [5.13, 8.7, 1.71], "O72": [6.96, 8.06, 7.41], "Zr73": [1.81, 3.17, 8.94], "Zr74": [4.86, 4.76, 6.45], "Zr75": [8.81, 6.31, 2.68], "Zr76": [0.59, 2.77, 3.28], "Zr77": [10.78, 2.15, 0.3], "Zr78": [8.27, 11.0, 10.63], "Zr79": [2.06, 10.68, 1.35], "Zr80": [8.59, 9.63, 7.56], "Zr81": [4.85, 0.69, 11.36], "Zr82": [5.99, 8.37, 9.26], "Zr83": [1.09, 4.3, 6.12], "Zr84": [8.92, 3.3, 9.26], "Zr85": [1.01, 6.73, 1.73], "Zr86": [5.31, 10.55, 5.5], "Zr87": [2.97, 1.64, 6.38], "Zr88": [1.74, 10.13, 4.79], "Zr89": [10.83, 6.56, 8.28], "Zr90": [9.38, 0.24, 4.6], "Zr91": [4.16, 8.17, 3.35], "Zr92": [8.58, 4.17, 5.24], "Zr93": [4.9, 2.08, 3.3], "Zr94": [6.91, 7.29, 5.61], "Zr95": [7.09, 1.93, 6.89], "Zr96": [8.93, 6.11, 10.81], "Zr97": [6.99, 9.75, 2.47], "Zr98": [0.28, 0.51, 7.99], "Zr99": [10.95, 9.33, 10.79], "Zr100": [10.35, 7.87, 5.25], "Zr101": [8.01, 3.36, 1.32], "Zr102": [3.33, 10.3, 8.94], "Zr103": [2.94, 4.11, 0.49], "Zr104": [3.01, 7.53, 6.56], "Zr105": [3.26, 4.99, 3.58], "Zr106": [5.44, 4.09, 9.67], "Zr107": [3.37, 6.56, 9.74], "Zr108": [5.81, 6.78, 0.9], "Cu109": [8.18, 2.4, 2.97]}}, "gap_in_hse06_ev": 5.24, "gap_in_r2scan_ev": 4.07, "levels": [{"charges": "+3/+2", "above_valence_edge_in_hse06_ev": 1.21, "below_conduction_edge_in_hse06_ev": 4.03, "above_valence_edge_in_r2scan_ev": 0.92}, {"charges": "+2/+1", "above_valence_edge_in_hse06_ev": 2.39, "below_conduction_edge_in_hse06_ev": 2.85, "above_valence_edge_in_r2scan_ev": 1.56}, {"charges": "+1/0", "above_valence_edge_in_hse06_ev": 4.5, "below_conduction_edge_in_hse06_ev": 0.74, "above_valence_edge_in_r2scan_ev": 3.6, "notes_on_hse06": ["Here a carrier lies mainly on the film's atoms beyond the defect's first neighbours at charge 0, in a trap that the film has anyway or that the defect made."]}, {"charges": "0/−1", "above_valence_edge_in_hse06_ev": 4.32, "below_conduction_edge_in_hse06_ev": 0.92, "above_valence_edge_in_r2scan_ev": 3.59, "notes_on_hse06": ["Here a carrier lies mainly on the film's atoms beyond the defect's first neighbours at charge 0 and −1, in a trap that the film has anyway or that the defect made."]}, {"charges": "+1/−1", "above_valence_edge_in_hse06_ev": 4.41, "below_conduction_edge_in_hse06_ev": 0.83, "above_valence_edge_in_r2scan_ev": 3.59, "notes_on_hse06": ["Here a carrier lies mainly on the film's atoms beyond the defect's first neighbours at charge −1, in a trap that the film has anyway or that the defect made."]}], "vertical_levels": [{"from_charge": "+3", "to_charge": "+2", "above_valence_edge_in_hse06_ev": 2.55, "below_conduction_edge_in_hse06_ev": 2.69}, {"from_charge": "+2", "to_charge": "+3", "above_valence_edge_in_hse06_ev": -0.13, "below_conduction_edge_in_hse06_ev": 5.37, "notes_on_hse06": ["Here it lies within the valence band."]}, {"from_charge": "+2", "to_charge": "+1", "above_valence_edge_in_hse06_ev": 4.12, "below_conduction_edge_in_hse06_ev": 1.12}, {"from_charge": "+1", "to_charge": "+2", "above_valence_edge_in_hse06_ev": 0.98, "below_conduction_edge_in_hse06_ev": 4.26}], "u_by_charge_in_hse06_ev": {"+2": 1.18}, "states_in_hse06": [{"charge": "+3", "unpaired_electrons": 0, "carriers": "on or beside the defect", "lowest_of_the_charges_tried_at_fermi_levels": "below 1.21 eV", "formation_energy_in_r2scan_ev": -3.82, "correction_included_in_hse06_ev": 1.12, "bonds_of_the_added_Cu": "O at 1.80, O at 1.81, O at 1.81, O at 1.83, O at 2.33 Å", "other_minima": [{"uncorrected_energy_over_this_in_hse06_ev": 0.73, "unpaired_electrons": 2}], "unpaired_electrons_tried_in_either_method": [0, 2], "starts": {"HSE06": 2, "r²SCAN": 19}, "largest_force_ev_per_angstrom": 0.02, "relaxed_positions_of_atoms_that_moved_over_0.15_angstrom": {"O4": [8.81, 9.26, 5.44], "O8": [3.52, 0.79, 4.58], "O14": [10.7, 6.89, 3.45], "O15": [8.95, 9.65, 0.47], "O18": [4.88, 5.76, 8.43], "O20": [2.58, 5.58, 5.68], "O23": [6.01, 8.71, 4.48], "O25": [8.5, 10.99, 3.17], "O27": [5.87, 0.1, 3.27], "O29": [0.53, 0.92, 4.28], "O30": [7.31, 4.15, 10.17], "O35": [4.79, 6.67, 5.75], "O38": [5.82, 3.24, 7.66], "O39": [5.91, 1.72, 5.08], "O40": [8.41, 4.49, 3.37], "O42": [10.6, 3.76, 4.82], "O50": [8.43, 1.92, 5.02], "O53": [6.65, 10.87, 0.5], "O56": [10.52, 5.85, 6.25], "O62": [8.54, 6.68, 4.78], "O64": [10.99, 9.52, 4.19], "O67": [6.51, 2.52, 2.25], "O71": [5.32, 8.74, 1.69], "Zr78": [8.28, 11.16, 10.55], "Zr87": [2.8, 1.63, 6.34], "Zr88": [1.84, 9.99, 4.78], "Zr90": [9.68, 0.14, 4.69], "Zr92": [8.82, 4.61, 5.4], "Zr93": [4.73, 2.08, 3.16], "Zr94": [6.75, 7.24, 5.67], "Zr95": [7.26, 1.97, 6.89], "Zr97": [7.25, 9.73, 2.05], "Zr101": [8.09, 3.39, 1.47], "Cu109": [7.21, 1.11, 3.97]}}, {"charge": "+2", "unpaired_electrons": 1, "carriers": "on or beside the defect", "lowest_of_the_charges_tried_at_fermi_levels": "above 1.21 eV and below 2.39 eV", "formation_energy_in_r2scan_ev": -2.9, "correction_included_in_hse06_ev": 0.63, "bonds_of_the_added_Cu": "O at 1.89, O at 1.95, O at 1.97, O at 1.99, O at 2.15 Å", "atoms_with_most_spin": [{"atom": "Cu109", "spin": 0.67}], "other_minima": [{"uncorrected_energy_over_this_in_hse06_ev": 0.06, "unpaired_electrons": 1}], "unpaired_electrons_tried_in_either_method": [1], "starts": {"HSE06": 2, "r²SCAN": 14}, "largest_force_ev_per_angstrom": 0.017, "relaxed_positions_of_atoms_that_moved_over_0.15_angstrom": {"O11": [4.24, 0.33, 7.06], "O25": [8.43, 10.91, 3.18], "O39": [5.76, 1.73, 5.19], "O50": [8.37, 2.13, 5.07], "O63": [4.75, 2.4, 10.54], "Zr87": [2.82, 1.67, 6.35], "Zr90": [9.57, 0.11, 4.66], "Zr93": [4.65, 2.07, 3.21], "Cu109": [7.16, 1.32, 3.86]}}, {"charge": "+1", "unpaired_electrons": 0, "carriers": "on or beside the defect", "lowest_of_the_charges_tried_at_fermi_levels": "above 2.39 eV and below 4.41 eV", "formation_energy_in_r2scan_ev": -1.34, "correction_included_in_hse06_ev": 0.25, "bonds_of_the_added_Cu": "O at 1.93, O at 1.93, O at 2.05, O at 2.33 Å", "unpaired_electrons_tried_in_either_method": [0, 2], "starts": {"HSE06": 1, "r²SCAN": 11}, "largest_force_ev_per_angstrom": 0.034, "relaxed_positions_of_atoms_that_moved_over_0.15_angstrom": {"Zr90": [9.48, 0.11, 4.64], "Zr93": [4.74, 2.07, 3.3], "Cu109": [7.49, 1.64, 3.38]}}, {"charge": "0", "unpaired_electrons": 1, "carriers": "some trapped elsewhere in the film", "formation_energy_in_r2scan_ev": 2.26, "bonds_of_the_added_Cu": "O at 1.92, O at 1.96, O at 2.02, O at 2.27 Å", "atoms_with_most_spin": [{"atom": "Zr74", "spin": 0.34, "from_the_added_atom_angstrom": 5.2, "bonds": "O at 2.10, O at 2.15, O at 2.16, O at 2.17, O at 2.20, O at 2.44, O at 2.48 Å"}, {"atom": "Zr104", "spin": 0.26, "from_the_added_atom_angstrom": 7.4, "bonds": "O at 2.02, O at 2.13, O at 2.14, O at 2.16, O at 2.17, O at 2.18 Å"}], "unpaired_electrons_tried_in_either_method": [1], "starts": {"HSE06": 2, "r²SCAN": 13}, "largest_force_ev_per_angstrom": 0.014, "relaxed_positions_of_atoms_that_moved_over_0.15_angstrom": {"O18": [5.16, 5.91, 8.68], "O20": [2.62, 5.6, 5.6], "O35": [4.83, 6.8, 5.64], "O50": [8.1, 2.26, 5.11], "Zr90": [9.5, 0.07, 4.61], "Zr93": [4.75, 2.1, 3.34], "Cu109": [7.5, 1.61, 3.41]}}, {"charge": "−1", "unpaired_electrons": 0, "carriers": "some trapped elsewhere in the film", "lowest_of_the_charges_tried_at_fermi_levels": "above 4.41 eV", "formation_energy_in_r2scan_ev": 5.85, "correction_included_in_hse06_ev": -0.11, "bonds_of_the_added_Cu": "O at 1.89, O at 1.92, O at 2.23, O at 2.25 Å", "trapped_pairs": [{"what": "a pair of electrons", "mainly_on": [{"atom": "Zr74", "share": 0.23, "from_the_added_atom_angstrom": 4.2, "bonds": "O at 2.01, O at 2.02, O at 2.07, O at 2.24, O at 2.26 Å"}, {"atom": "Zr92", "share": 0.21, "from_the_added_atom_angstrom": 3.2, "bonds": "O at 2.10, O at 2.10, O at 2.10, O at 2.15, O at 2.23, O at 2.50 Å"}, {"atom": "Zr95", "share": 0.21, "from_the_added_atom_angstrom": 3.5, "bonds": "O at 2.11, O at 2.13, O at 2.15, O at 2.16, O at 2.17, O at 2.23 Å"}]}], "other_minima": [{"uncorrected_energy_over_this_in_hse06_ev": 0.17, "unpaired_electrons": 0}], "unpaired_electrons_tried_in_either_method": [0], "starts": {"HSE06": 2, "r²SCAN": 20}, "largest_force_ev_per_angstrom": 0.036, "relaxed_positions_of_atoms_that_moved_over_0.15_angstrom": {"O6": [3.31, 3.47, 7.18], "O11": [4.16, 0.07, 7.13], "O12": [4.77, 3.89, 4.3], "O16": [6.85, 5.33, 6.06], "O18": [5.15, 6.03, 8.79], "O20": [2.47, 5.61, 5.56], "O26": [8.78, 3.4, 7.23], "O27": [5.76, 0.3, 3.5], "O35": [4.74, 6.79, 5.43], "O38": [6.0, 3.28, 8.0], "O39": [5.28, 1.89, 5.81], "O44": [3.7, 3.5, 2.13], "O50": [8.41, 1.97, 5.06], "O56": [10.73, 6.0, 6.28], "O62": [8.53, 6.62, 4.76], "Zr74": [5.28, 4.08, 6.24], "Zr90": [9.47, 0.11, 4.63], "Zr93": [4.68, 2.07, 3.16], "Zr104": [3.03, 7.4, 6.49], "Cu109": [7.44, 1.79, 3.44]}}]}